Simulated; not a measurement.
{"material": "amorphous SiO₂/largely crystalline HfO₂ with an oxide layer of 75% Dy and 25% Ti", "family": "dipole layers between amorphous silica and largely crystalline hafnia", "design": {"dopant": "Dy", "codopant": "Ti", "share": 25}, "added_cations_1e14_per_cm2": {"Dy": 5.44, "Ti": 1.81}, "method": "Learned potentials made this structure. NEP89 quenched the two films, and PET-MAD relaxed them, and then, with every mass set to 25 u, melted the middle of the stack at 5000 K, held it at 3200 K for 4.5 ps, cooled it to 1400 K in 9 ps and then to 100 K, and relaxed it. r²SCAN in our DFT code at 500 eV (PAW, Γ point, dipole correction) then relaxed it for up to 12 steps, towards 0.12 eV/Å. Atoms tagged 0 stayed where the potentials put them, and those tagged 2 moved as one body. The undoped stacks' and crystalline oxides' values were calculated beforehand in our DFT code, with the same PAW files. A threshold shift is the vacuum step of a blank, which is the same stack with a layer of HfO₂, less this stack's. The learned potential is poor for open 4f shells, so it melted Y in place of Dy, and only the DFT relaxation tells the two apart. There Dy is trivalent, with its 4f electrons held in the core, so their levels are left out of the gap.", "check_against_measurements": "This method missed its check: for six elements, differences between mean shifts were 0.32 V off, where 0.25 was allowed and predicting no change gives 0.44. That supports a large change's direction, and not its size. The other quantities are unchecked. Measured with Dy alone, in other stacks: about −0.25 V from a 1 nm cap, of which an unknown share reached the interface (Van Elshocht et al., Journal of Vacuum Science and Technology B 27, 209, 2009). Measured with Ti alone, in other stacks: about +0.25 V for 1 nm of its oxide (Maeng et al., Applied Physics Letters 96, 082905, 2010).", "limits": "There is no silicon channel, gate metal or fixed charge, and the layer was put at the interface by hand. The potentials have no explicit long-range electrostatics. PET-MAD's energies favour large dipoles more than r²SCAN's do, so it probably exaggerates differences between layers. The slab's free faces can set its gap. The melt's height is fixed by an assumed volume for each oxide, which the added thickness mostly repeats.", "note": "This is one small glass. Its step scatters from glass to glass by 0.6 to 1.2 V, depending on the layer, so only the mean of many is a prediction. A state's shares are as our DFT code divides it among the atoms, and another division would give other shares.", "caution": "Some of these results are doubtful; see the notes after them.", "zero_of_the_shifts": "The blank only adds HfO₂ to HfO₂, which should shift nothing, yet its vacuum step lies 0.26 ± 0.05 V from that of the stack with no layer, for an unknown cause. So the zero of these shifts is unsure by about that much, and those from the blank were mostly more negative than the measured ones. This layer's mean shift is negative from the blank and positive from the stack with no layer, so the calculation doesn't show which way it moves a threshold.", "threshold_shift_of_all_cells_V": {"mean": -0.188, "standard_error": 0.069, "cells": 127, "mean_from_the_stack_with_no_layer": 0.077}, "r2SCAN": {"vacuum_step_hafnia_less_silica_eV": -2.262, "slab_gap_eV": 3.477, "highest_filled_state_shares": {"Si": 0.04, "O": 0.95, "Hf": 0.0, "Ti": 0.0, "Dy": 0.0}, "lowest_empty_state_shares": {"Si": 0.02, "O": 0.2, "Hf": 0.0, "Ti": 0.76, "Dy": 0.02}, "threshold_shift_V": 0.287, "largest_force_left_eV_per_angstrom": 0.77, "dopants": {"Dy": {"effective_coordination_number": 6.11, "oxygen_bond_angstrom": 2.305, "share_of_its_oxygens_on_Si": 0.41, "share_of_its_oxygens_on_Hf": 0.67}, "Ti": {"effective_coordination_number": 3.92, "oxygen_bond_angstrom": 1.836, "share_of_its_oxygens_on_Si": 0.78, "share_of_its_oxygens_on_Hf": 0.0}}, "Si_O_Si_bridges": 40, "oxygens_on_one_Si": 17, "O_O_bonds": 0}, "structure_from_the_learned_potentials": {"cell_angstrom": [10.5, 10.5, 29.0], "elements": "Si Si O O O Si O Si Si O O Si O O Si O O O O O O Si O O Si Si Si Si O O O Si O O O O Si O Si O O O O O Si O O O Si O O Si O Si O O Si O O O Si O Si O O O O O Si O Si O O O O Hf O Hf O Hf O O Hf O Hf Hf O O Hf O O O Hf O Hf O Hf O O O Hf O Hf O Hf Hf O Hf O O O O O O O O O O O O Hf O O O O Hf Hf O O Hf O O O Hf Hf Hf O Hf O O Hf O O O Ti O O O Dy Dy Dy O O O Ti O O O O O O Dy Dy O Dy", "tags": "011011000100011110110110101111011001110111111100100100111010000011000100212111112222122221121212211111221112212111212121221212121222212221112211111111111111111111111", "positions_angstrom": [[5.265, 9.789, 6.149], [7.432, 5.849, 9.169], [8.54, 5.665, 13.637], [4.364, 3.748, 6.554], [8.466, 5.132, 10.237], [10.042, 5.941, 13.045], [2.082, 4.79, 7.205], [4.171, 7.804, 8.163], [0.012, 1.104, 6.876], [5.715, 2.877, 16.498], [4.382, 6.175, 7.882], [0.307, 8.926, 5.885], [2.952, 1.602, 7.359], [8.372, 10.348, 14.19], [9.255, 8.383, 11.263], [8.853, 5.46, 16.226], [4.998, 4.397, 12.697], [5.263, 8.869, 7.527], [10.068, 2.956, 10.814], [6.629, 2.721, 13.865], [6.665, 4.502, 8.675], [3.668, 9.616, 10.533], [1.817, 2.924, 9.098], [0.81, 10.486, 5.988], [6.801, 2.189, 15.428], [8.231, 9.89, 6.122], [9.699, 0.105, 13.316], [6.239, 8.16, 11.001], [3.156, 2.652, 14.399], [9.671, 1.721, 13.012], [0.596, 0.721, 8.374], [5.689, 2.931, 12.506], [6.236, 5.802, 14.974], [3.448, 6.298, 5.514], [4.139, 8.991, 5.223], [7.681, 8.605, 11.549], [0.144, 2.852, 12.318], [8.165, 2.671, 9.158], [2.056, 1.378, 8.692], [2.95, 9.692, 12.002], [9.437, 8.338, 9.665], [0.494, 10.306, 14.303], [6.491, 7.064, 9.772], [4.611, 1.708, 12.423], [9.274, 3.786, 9.715], [1.611, 2.128, 12.32], [1.498, 8.148, 5.094], [10.365, 4.466, 8.681], [7.893, 6.119, 15.071], [6.758, 9.815, 5.463], [2.825, 8.132, 7.304], [6.561, 3.033, 9.366], [8.307, 6.558, 7.974], [2.994, 7.885, 5.697], [3.629, 8.196, 9.659], [2.972, 0.367, 9.664], [2.001, 3.314, 15.357], [8.932, 0.849, 6.513], [9.948, 9.658, 12.002], [9.318, 9.075, 5.196], [3.603, 5.219, 6.774], [0.397, 2.699, 6.766], [4.455, 2.186, 7.161], [5.073, 0.924, 6.324], [6.34, 2.956, 10.99], [9.898, 6.999, 11.81], [5.297, 2.321, 8.56], [10.45, 8.149, 7.303], [1.056, 3.74, 7.874], [5.341, 9.511, 10.739], [9.045, 8.014, 8.133], [8.076, 9.159, 7.555], [2.071, 5.707, 23.846], [3.756, 10.119, 18.07], [9.067, 5.707, 23.843], [7.383, 9.471, 15.762], [3.867, 7.534, 18.302], [3.834, 6.074, 19.832], [8.277, 2.274, 16.147], [7.258, 0.702, 19.82], [9.06, 2.898, 23.902], [2.066, 0.456, 23.852], [0.318, 1.748, 23.48], [0.322, 0.495, 21.897], [7.411, 6.076, 19.794], [9.073, 9.586, 22.383], [9.072, 0.458, 23.854], [0.317, 3.221, 22.094], [3.819, 6.997, 23.479], [0.22, 2.259, 18.105], [2.337, 4.845, 15.825], [5.568, 8.147, 23.906], [9.153, 8.714, 18.509], [5.564, 0.456, 23.839], [2.076, 8.646, 18.446], [7.326, 0.49, 21.896], [2.07, 4.334, 22.375], [5.63, 7.135, 19.986], [2.1, 4.597, 20.196], [1.929, 1.878, 19.979], [5.428, 3.571, 18.491], [5.43, 4.618, 20.275], [9.064, 4.332, 22.377], [7.305, 5.743, 21.897], [0.298, 6.015, 19.79], [3.762, 0.748, 19.802], [3.797, 2.286, 18.408], [5.562, 4.337, 22.379], [2.071, 2.899, 23.903], [9.154, 7.198, 20.052], [2.069, 8.149, 23.905], [0.516, 10.088, 18.312], [2.269, 9.795, 20.213], [5.466, 9.89, 20.226], [7.323, 8.467, 22.094], [9.117, 4.674, 20.134], [5.564, 5.705, 23.857], [9.066, 9.913, 20.18], [3.807, 0.488, 21.891], [0.517, 4.844, 18.087], [5.57, 9.578, 22.376], [5.561, 2.897, 23.903], [0.252, 7.492, 18.098], [3.82, 8.463, 22.086], [3.895, 4.909, 18.119], [3.814, 1.748, 23.473], [1.984, 3.295, 18.506], [3.816, 3.211, 22.078], [7.102, 4.709, 18.3], [7.318, 6.996, 23.481], [0.322, 8.467, 22.084], [0.323, 5.744, 21.892], [7.311, 3.217, 22.084], [0.117, 0.943, 19.735], [0.322, 7.001, 23.475], [2.07, 9.585, 22.377], [3.823, 5.74, 21.895], [5.643, 8.632, 18.493], [5.761, 1.965, 19.729], [2.025, 7.159, 19.897], [7.314, 1.75, 23.475], [9.074, 8.147, 23.906], [7.98, 7.713, 15.134], [9.114, 9.694, 16.714], [3.018, 1.24, 13.114], [5.584, 8.461, 16.451], [3.202, 0.012, 14.549], [7.449, 7.595, 18.296], [10.314, 1.114, 16.074], [4.076, 6.602, 16.286], [9.015, 3.73, 17.877], [7.053, 10.151, 18.126], [3.743, 6.866, 14.113], [8.776, 1.918, 19.528], [5.181, 6.052, 13.404], [5.605, 7.26, 12.183], [0.521, 6.762, 14.079], [0.16, 4.458, 12.725], [2.191, 7.888, 16.274], [6.171, 0.666, 15.477], [2.203, 2.262, 16.624], [2.124, 8.631, 14.002], [0.563, 6.194, 16.206], [0.442, 3.067, 15.074], [4.083, 1.052, 16.29]]}, "structure_after_r2SCAN": {"cell_angstrom": [10.5, 10.5, 29.0], "elements": "Si Si O O O Si O Si Si O O Si O O Si O O O O O O Si O O Si Si Si Si O O O Si O O O O Si O Si O O O O O Si O O O Si O O Si O Si O O Si O O O Si O Si O O O O O Si O Si O O O O Hf O Hf O Hf O O Hf O Hf Hf O O Hf O O O Hf O Hf O Hf O O O Hf O Hf O Hf Hf O Hf O O O O O O O O O O O O Hf O O O O Hf Hf O O Hf O O O Hf Hf Hf O Hf O O Hf O O O Ti O O O Dy Dy Dy O O O Ti O O O O O O Dy Dy O Dy", "tags": "011011000100011110110110101111011001110111111100100100111010000011000100212111112222122221121212211111221112212111212121221212121222212221112211111111111111111111111", "positions_angstrom": [[5.265, 9.789, 6.149], [7.434, 5.84, 9.16], [8.334, 5.807, 13.384], [4.364, 3.748, 6.554], [8.453, 5.145, 10.241], [9.903, 5.989, 12.914], [2.082, 4.79, 7.205], [4.171, 7.804, 8.163], [0.012, 1.104, 6.876], [5.576, 3.116, 16.322], [4.382, 6.175, 7.882], [0.307, 8.926, 5.885], [2.952, 1.602, 7.359], [8.051, 10.276, 13.775], [9.249, 8.348, 11.184], [8.632, 5.576, 15.953], [4.758, 4.436, 12.488], [5.263, 8.869, 7.527], [10.103, 3.077, 10.922], [6.525, 2.949, 13.714], [6.665, 4.502, 8.675], [3.694, 9.635, 10.483], [1.821, 2.921, 9.096], [0.81, 10.486, 5.988], [6.634, 2.413, 15.257], [8.231, 9.89, 6.122], [9.5, 0.071, 13.15], [6.225, 8.152, 10.969], [3.086, 2.718, 14.341], [9.446, 1.634, 12.786], [0.596, 0.721, 8.374], [5.568, 3.02, 12.373], [5.998, 5.899, 14.761], [3.448, 6.298, 5.514], [4.139, 8.991, 5.223], [7.683, 8.541, 11.52], [0.07, 2.861, 12.512], [8.194, 2.675, 9.2], [2.056, 1.378, 8.692], [2.927, 9.731, 11.933], [9.449, 8.42, 9.617], [0.173, 10.29, 14.274], [6.469, 7.052, 9.758], [4.576, 1.731, 12.35], [9.304, 3.802, 9.768], [1.536, 2.058, 12.238], [1.498, 8.148, 5.094], [10.365, 4.466, 8.681], [7.653, 6.217, 14.809], [6.758, 9.815, 5.463], [2.825, 8.132, 7.304], [6.583, 3.031, 9.332], [8.307, 6.558, 7.974], [2.994, 7.885, 5.697], [3.634, 8.201, 9.657], [3.004, 0.389, 9.648], [1.75, 3.146, 15.127], [8.932, 0.849, 6.513], [10.002, 9.554, 11.969], [9.318, 9.075, 5.196], [3.603, 5.219, 6.774], [0.397, 2.699, 6.766], [4.455, 2.186, 7.161], [5.073, 0.924, 6.324], [6.309, 3.005, 10.939], [9.915, 6.95, 11.614], [5.297, 2.321, 8.56], [10.45, 8.149, 7.303], [1.056, 3.74, 7.874], [5.356, 9.527, 10.711], [9.045, 8.014, 8.133], [8.076, 9.159, 7.555], [1.712, 6.132, 23.574], [3.462, 10.488, 17.864], [8.708, 6.132, 23.571], [7.105, 9.61, 15.383], [3.531, 7.967, 18.117], [3.478, 6.444, 19.553], [8.119, 2.502, 15.927], [6.926, 1.134, 19.591], [8.701, 3.323, 23.63], [1.706, 0.882, 23.58], [-0.041, 2.174, 23.208], [-0.037, 0.92, 21.625], [7.041, 6.441, 19.528], [8.714, 10.011, 22.111], [8.712, 0.884, 23.582], [-0.042, 3.647, 21.822], [3.46, 7.422, 23.206], [-0.125, 2.642, 17.823], [1.724, 4.56, 15.962], [5.209, 8.572, 23.634], [8.735, 9.102, 18.292], [5.205, 0.882, 23.567], [1.722, 9.005, 18.213], [6.967, 0.915, 21.624], [1.71, 4.76, 22.103], [5.282, 7.53, 19.769], [1.804, 4.973, 19.847], [1.62, 2.287, 19.629], [5.078, 3.966, 18.161], [5.065, 4.992, 19.988], [8.705, 4.758, 22.105], [6.946, 6.168, 21.624], [-0.084, 6.427, 19.545], [3.406, 1.214, 19.495], [3.43, 2.728, 17.972], [5.203, 4.762, 22.107], [1.712, 3.324, 23.631], [8.77, 7.605, 19.803], [1.71, 8.574, 23.632], [0.118, 10.457, 18.02], [1.85, 10.23, 19.927], [5.12, 10.309, 19.988], [6.964, 8.893, 21.822], [8.731, 5.077, 19.91], [5.205, 6.13, 23.585], [8.739, 10.32, 19.947], [3.448, 0.913, 21.619], [0.07, 5.217, 17.929], [5.21, 10.004, 22.103], [5.202, 3.322, 23.631], [-0.118, 7.875, 17.847], [3.461, 8.889, 21.814], [3.667, 5.403, 17.754], [3.455, 2.173, 23.2], [1.607, 3.706, 18.058], [3.457, 3.636, 21.806], [6.761, 5.095, 18.032], [6.959, 7.422, 23.208], [-0.037, 8.893, 21.812], [-0.036, 6.17, 21.619], [6.952, 3.642, 21.812], [-0.165, 1.327, 19.462], [-0.038, 7.426, 23.202], [1.711, 10.01, 22.105], [3.464, 6.166, 21.622], [5.315, 9.032, 18.331], [5.361, 2.334, 19.395], [1.658, 7.553, 19.653], [6.955, 2.176, 23.202], [8.715, 8.572, 23.634], [7.689, 7.8, 14.977], [8.739, 9.925, 16.407], [2.952, 1.188, 12.906], [5.25, 8.835, 16.229], [2.978, 0.062, 14.394], [7.074, 7.916, 18.025], [10.043, 1.236, 15.895], [3.944, 7.063, 16.099], [8.648, 4.034, 17.669], [6.848, 10.438, 18.009], [3.444, 6.898, 13.97], [8.459, 2.316, 19.308], [4.88, 6.067, 13.243], [5.512, 7.318, 12.158], [0.268, 6.91, 13.976], [0.083, 4.545, 12.762], [1.921, 8.088, 16.063], [6.006, 0.895, 15.283], [1.697, 1.994, 16.32], [1.792, 8.74, 13.81], [0.292, 6.44, 16.073], [0.359, 2.865, 14.386], [3.871, 1.242, 16.029]]}, "notes_on_the_results": {"known_limit": "Where our DFT code holds a lanthanide's 4f shell in the core, it uses pslibrary's PAW files with an added f projector. That projector was set by agreement with VASP, so a repeat in VASP isn't wholly independent. "}, "run_times": ["melt and quench of 2 cells with the learned potential PET-MAD, 64 runs (165 atoms): 1,990 to 5,839 s each on 4 vCPUs (AMD EPYC, Intel Xeon).", "r²SCAN relaxation in our DFT code, 128 runs (165 atoms): 114 to 1,464 s each on 16 vCPUs (AMD EPYC, Intel Xeon).", "HSE06 single point in our DFT code, 4 runs (165 atoms): 517 to 882 s each on 16 vCPUs (AMD EPYC)."]}